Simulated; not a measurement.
{"material": "Rh(001) on Sr-ended SrZrO₃(101) (orthorhombic perovskite structure)", "family": "metal films on oxides and halides", "design": {"metal": "Rh(001)", "substrate": "SrZrO3(101):Sr"}, "interface": "Rh(001) on Sr-ended SrZrO₃(101) (orthorhombic perovskite structure)", "metal_structure": "fcc", "model": "A clean film on a clean face, at 0 K. It is strained to a common cell with at least six of its atoms to a layer, and never to a smaller one or a multiple of that, even where the two lattices match, so it usually meets the face at many different sites. The work of adhesion is the work to part them, or twice the metal's surface energy if that is less. The contact angle follows from it by the Young–Dupré equation.", "method": "r²SCAN+rVV10 with PAW at 450 eV, in the DFT code. The learned potential PET-MAD searched for the face's reconstruction and the film's placing, and DFT relaxed the lowest that it found, with the ceramic's lower half held and the film's outer layers rigid. There is no dipole correction. Each material's crystal and surface energy, and an insulator's band edges, were calculated once beforehand, and aren't among this design's timed runs.", "check_against_measurements": {"summary": "The work of adhesion was compared with published wetting, mostly read at second hand (Harding 1970, Ogino 1973, Li 1992, Gladkikh 2015, and others). Nearly all is of liquid drops, whose works were divided by 0.78, the median ratio of the liquids' measured tensions to the calculated surface energies. On 46 pairs, changes were 0.73 J/m² off, against 0.84 for predicting none, but changes of substrate alone were no better than predicting none, and Fe, Co and Ni on silica came out about 1 J/m² too low. So the least change is supported only for a change of metal. A single contact angle, fitted to all pairs, does better, at 0.60. Pairs that reacted in the laboratory were left out, though some are allowed here, such as Ti on MgO. The angle was not scored, and the height and the barrier are unchecked. Three pairs that were found later, on Y₂O₃ and BaTiO₃, were missed by 0.4 to 0.6 J/m², and leave those figures nearly as they are. Only 16 of the listed crystals were compared, so the rest are unchecked, as are films of Sb, Bi and compounds.", "properties": {"work of adhesion": {"bar": "missed, with an error in a change of 0.73 J/m² where at most 0.45 was allowed, and 73% of signs right where 80% were needed", "least_change_taken_as_resolved": "0.8 J/m²"}}, "failed": {"a work of adhesion's change between two substrates": "an error in a change of 0.68 J/m², against a bar of 0.45 and 0.60 for predicting no change"}}, "warnings": ["This face's ending names its highest atoms, or an ionic crystal's highest cation, which needn't make up its whole outer plane."], "work_of_adhesion_J_per_m2": 1.43, "work_to_part_J_per_m2": 1.43, "work_to_part_before_sides_relax_J_per_m2": 1.89, "work_to_part_by_PET_MAD_J_per_m2": 1.03, "given_back_as_sides_relax_J_per_m2": {"film": 0.3, "ceramic": 0.17}, "contact_angle_degrees": 122, "metal_surface_energy_J_per_m2": 3.08, "ceramic_surface_energy_mean_of_both_faces_J_per_m2": 1.44, "first_layer_above_highest_ceramic_atom_angstrom": 2.27, "first_layer_to_nearest_ceramic_atom": {"Rh–Sr": {"least_angstrom": 2.74, "mean_angstrom": 3.06, "film_atoms": 9, "film_atoms_near_the_least": 5, "near_means_within_angstrom": 0.35}, "Rh–O": {"least_angstrom": 2.11, "mean_angstrom": 2.89, "film_atoms": 9, "film_atoms_near_the_least": 4, "near_means_within_angstrom": 0.35}, "Rh–Zr": {"least_angstrom": 4.16, "mean_angstrom": 4.66, "film_atoms": 9, "film_atoms_near_the_least": 4, "near_means_within_angstrom": 0.35}}, "in_the_top_angstrom_of_a_cell_of_the_bare_face": "4 O and 4 Sr", "area_angstrom2": 67.2, "film_principal_strains": [0.0208, 0.0188], "angle_as_laid_between_film_shortest_in_plane_bond_and_face_shortest_repeat_degrees": 0.0, "k_mesh": [3, 3, 1], "electron_barrier_with_HSE06_edges_eV": 2.1, "ceramic_HSE06_gap_on_its_mesh_eV": 5.34, "barrier_range_over_the_middle_atoms_eV": 0.76, "barrier_definition": "The bulk's HSE06 conduction edge, lined up on the electrostatic potential at the slab's middle atoms, less the slab's r²SCAN+rVV10 Fermi level. The range is the span of those atoms' line-ups. That span is between single sites of a thin, relaxed slab, and isn't the mean's error. In 173 test designs the innermost atoms alone moved the mean by at most about 0.25 eV.", "bulk_HSE06_and_r2SCAN_edges_seconds_on_16_CPUs": 61, "crystals": ["SrZrO₃ is indexed in Pnma, with a = 5.824 Å, b = 8.187 Å, c = 5.776 Å, as DFT relaxed it. It started from the Crystallography Open Database's entry 1528398, which PET-MAD relaxed first."], "structure_relaxed_by_PET_MAD": {"cell_angstrom": [[0.0, -8.187, 0.0], [8.203, 0.0, 0.0], [0.0, 0.0, 25.428]], "elements": ["Sr", "Sr", "O", "O", "O", "O", "Sr", "Sr", "O", "O", "O", "O", "Zr", "Zr", "Zr", "Zr", "O", "O", "O", "O", "Sr", "Sr", "O", "O", "O", "O", "Sr", "Sr", "O", "O", "O", "O", "Zr", "Zr", "Zr", "Zr", "O", "O", "O", "O", "Rh", "Rh", "Rh", "Rh", "Rh", "Rh", "Rh", "Rh", "Rh", "Rh", "Rh", "Rh", "Rh", "Rh", "Rh", "Rh", "Rh", "Rh", "Rh", "Rh", "Rh", "Rh", "Rh", "Rh", "Rh", "Rh", "Rh", "Rh", "Rh", "Rh", "Rh", "Rh", "Rh", "Rh", "Rh", "Rh"], "positions_angstrom": [[6.267, -6.146, 11.875], [2.148, -6.143, 11.899], [4.403, -3.745, 12.03], [4.414, -0.346, 12.029], [7.902, -4.14, 12.063], [7.898, -8.145, 12.062], [2.272, -2.049, 11.808], [6.292, -2.049, 11.751], [0.272, -2.048, 10.228], [2.109, -4.354, 10.248], [2.11, -7.937, 10.256], [4.395, -6.141, 10.225], [0.067, -0.031, 10.024], [0.067, -4.065, 10.025], [4.177, -8.219, 10.003], [4.175, -4.064, 10.002], [3.831, -2.047, 9.68], [6.21, -3.864, 9.665], [6.21, -0.232, 9.662], [8.048, -6.143, 9.772], [2.035, -6.141, 8.07], [6.082, -6.141, 8.014], [0.383, -3.769, 7.916], [0.383, -0.325, 7.916], [3.889, -4.418, 7.914], [3.889, -7.863, 7.914], [6.393, -2.047, 7.815], [2.253, -2.051, 7.576], [4.343, -2.051, 6.148], [6.255, -4.208, 6.286], [6.254, -8.082, 6.282], [0.217, -6.143, 6.198], [4.196, -8.124, 5.964], [0.126, -0.016, 5.985], [0.12, -4.082, 5.985], [4.192, -4.167, 5.963], [8.1, -2.052, 5.69], [2.16, -3.95, 5.731], [2.164, -0.163, 5.724], [4.224, -6.146, 5.5], [4.71, -11.723, 14.109], [2.088, -11.647, 14.48], [7.692, -11.733, 14.116], [4.709, -8.751, 14.109], [2.09, -8.831, 14.48], [7.696, -8.746, 14.117], [4.779, -14.332, 14.482], [2.096, -14.332, 14.647], [7.613, -14.333, 14.514], [6.186, -12.896, 16.126], [3.51, -12.908, 16.241], [0.681, -12.917, 16.254], [6.191, -10.236, 15.901], [3.528, -10.237, 16.12], [0.628, -10.237, 16.099], [6.187, -7.574, 16.129], [3.512, -7.567, 16.24], [0.681, -7.558, 16.255], [4.826, -11.602, 18.034], [2.092, -11.602, 18.034], [7.561, -11.602, 18.034], [4.826, -8.873, 18.034], [2.092, -8.873, 18.034], [7.561, -8.873, 18.034], [4.826, -14.332, 18.034], [2.092, -14.332, 18.034], [7.561, -14.332, 18.034], [6.194, -12.967, 19.928], [3.459, -12.967, 19.928], [0.725, -12.967, 19.928], [6.194, -10.238, 19.928], [3.459, -10.238, 19.928], [0.725, -10.238, 19.928], [6.194, -7.509, 19.928], [3.459, -7.509, 19.928], [0.725, -7.509, 19.928]]}, "structure_relaxed_by_DFT": {"cell_angstrom": [[0.0, -8.187, 0.0], [8.203, 0.0, 0.0], [0.0, 0.0, 25.428]], "elements": ["Sr", "Sr", "O", "O", "O", "O", "Sr", "Sr", "O", "O", "O", "O", "Zr", "Zr", "Zr", "Zr", "O", "O", "O", "O", "Sr", "Sr", "O", "O", "O", "O", "Sr", "Sr", "O", "O", "O", "O", "Zr", "Zr", "Zr", "Zr", "O", "O", "O", "O", "Rh", "Rh", "Rh", "Rh", "Rh", "Rh", "Rh", "Rh", "Rh", "Rh", "Rh", "Rh", "Rh", "Rh", "Rh", "Rh", "Rh", "Rh", "Rh", "Rh", "Rh", "Rh", "Rh", "Rh", "Rh", "Rh", "Rh", "Rh", "Rh", "Rh", "Rh", "Rh", "Rh", "Rh", "Rh", "Rh"], "positions_angstrom": [[6.268, -6.143, 11.845], [2.161, -6.142, 11.87], [4.427, -3.721, 12.008], [4.428, -0.377, 12.008], [7.861, -4.143, 12.05], [7.861, -8.143, 12.051], [2.309, -2.048, 11.781], [6.309, -2.05, 11.742], [0.275, -2.048, 10.235], [2.115, -4.326, 10.264], [2.115, -7.96, 10.266], [4.372, -6.142, 10.226], [0.074, -0.035, 10.013], [0.074, -4.062, 10.011], [4.186, -8.224, 9.98], [4.186, -4.06, 9.981], [3.852, -2.048, 9.648], [6.217, -3.881, 9.655], [6.217, -0.216, 9.655], [8.076, -6.142, 9.782], [2.035, -6.141, 8.07], [6.082, -6.141, 8.014], [0.383, -3.769, 7.916], [0.383, -0.325, 7.916], [3.889, -4.418, 7.914], [3.889, -7.863, 7.914], [6.393, -2.047, 7.815], [2.253, -2.051, 7.576], [4.343, -2.051, 6.148], [6.255, -4.208, 6.286], [6.254, -8.082, 6.282], [0.217, -6.143, 6.198], [4.196, -8.124, 5.964], [0.126, -0.016, 5.985], [0.12, -4.082, 5.985], [4.192, -4.167, 5.963], [8.1, -2.052, 5.69], [2.16, -3.95, 5.731], [2.164, -0.163, 5.724], [4.224, -6.146, 5.5], [4.686, -11.735, 14.098], [2.083, -11.649, 14.464], [7.707, -11.74, 14.1], [4.685, -8.74, 14.097], [2.083, -8.827, 14.465], [7.705, -8.735, 14.101], [4.776, -14.332, 14.467], [2.095, -14.332, 14.609], [7.617, -14.331, 14.492], [6.189, -12.885, 16.088], [3.515, -12.908, 16.209], [0.682, -12.918, 16.227], [6.181, -10.236, 15.996], [3.536, -10.238, 16.082], [0.612, -10.239, 16.064], [6.189, -7.59, 16.088], [3.515, -7.568, 16.209], [0.682, -7.558, 16.227], [4.827, -11.602, 18.006], [2.092, -11.602, 18.006], [7.561, -11.602, 18.006], [4.827, -8.873, 18.006], [2.092, -8.873, 18.006], [7.561, -8.873, 18.006], [4.827, -14.332, 18.006], [2.092, -14.332, 18.006], [7.561, -14.332, 18.006], [6.194, -12.967, 19.9], [3.46, -12.967, 19.9], [0.725, -12.967, 19.9], [6.194, -10.238, 19.9], [3.46, -10.238, 19.9], [0.725, -10.238, 19.9], [6.194, -7.509, 19.9], [3.46, -7.509, 19.9], [0.725, -7.509, 19.9]]}, "run_times": ["search of a film's placings with PET-MAD (76 atoms): 49 s on 16 vCPUs (Intel Xeon).", "r²SCAN+rVV10 relaxation of a slab, 5 runs (36 to 76 atoms): 47 to 337 s each on 16 vCPUs (AMD EPYC, Intel Xeon).", "r²SCAN+rVV10 levels of a slab (76 atoms): 64 s on 16 vCPUs (Intel Xeon)."]}